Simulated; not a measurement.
{"formula": "K3NaAg2P2", "space_group": "Pm", "property": "refractive index and optical absorption", "method": {"name": "r²SCAN+rVV10 by independent particles, moved to HSE06's gap, without excitons, local fields, phonons or spin–orbit coupling", "program": "dft", "known_error": "In our tests on 54 crystals with direct gaps over 1.2 eV, it missed the refractive index measured below the gap by 3% on average, while Abbe numbers were about a quarter too high, and absorption near the edge was often only half the measured."}, "notes": ["The onsets share the error of HSE06's gap. In our tests on 80 compounds of Cu or Ag, HSE06 missed the measured gap by 0.35 eV on average, and was usually too narrow.", "The remaining notes are on the crystal's structure and ground state.", "The gap in r²SCAN+rVV10 is typically 20 to 30% too narrow, by our tests."], "caution": "Some of these results are doubtful; see the notes after them.", "values": {"refractive_index_at_long_wavelengths": 2.6, "electronic_permittivity": 6.81, "refractive_index_at_589_nm": 3.42, "refractive_index_at_589_nm_by_polarisation": {"at 37° from c": 2.7, "at 49° from a": 3.29, "along b": 4.26}, "birefringence_at_long_wavelengths": 0.512, "birefringence_at_589_nm": 1.558, "abbe_number": null, "onset_of_direct_absorption_at_1_per_μm_eV": 2.03, "onset_above_band_gap_eV": 0.4, "onset_of_direct_absorption_at_10_per_μm_eV": 2.27, "direct_absorption_at_589_nm_per_μm": 4.2, "efficiency_of_an_ideal_solar_cell_0.5_μm_thick_by_direct_absorption_percent": 17.9}, "structure": {"cell": {"a": 6.013, "b": 5.771, "c": 6.166, "beta": 102.46}, "sites": [["K", "1a", 0, 0, 0], ["K", "1a", 0.3503, 0, 0.6671], ["K", "1b", 0.0781, 0.5, 0.3795], ["Na", "1b", 0.7116, 0.5, 0.7045], ["Ag", "2c", 0.544, 0.2498, 0.1976], ["P", "1a", 0.7968, 0, 0.461], ["P", "1b", 0.3053, 0.5, 0.9238]], "relaxed_in": "r²SCAN+rVV10", "starting_structure": "a calculated one from the Open Quantum Materials Database"}, "ground_state": {"method": "r²SCAN+rVV10", "program": "dft", "energy_above_hull_meV_per_atom": 19, "magnetic_order": "none"}, "notes_on_the_results": {"notes": ["Every transition is moved up by 0.40 eV, which makes the least direct gap 1.89 eV, as in HSE06. The band gap in HSE06 is 1.63 eV, and without phonons nothing is absorbed between the two.", "The transition across r²SCAN+rVV10's least direct gap, at Γ, is weak: its Kane energy 2|p|²/m is 0.23 eV, as a mean over polarisations. The first transition at that point whose mean Kane energy is 1 eV or more lies 0.16 eV higher.", "Some polarisation reaches 1 per μm at 1.99 eV, and at 2.27 eV all of them do, a spread of 0.28 eV. The first polarisation lies at 38° from a and the last at 35° from a, 73° apart.", "Up to 9 eV, the mean ε₂, smoothed by 0.1 eV, has peaks of 8.1 at 2.6 eV and 11 at 3.8 eV.", "Light of 589 nm lies above the direct gap, so the index there is the real part of a complex one, which we haven't tested and which can change fast with the wavelength. The mean index rises by 0.5450 from 656 to 486 nm, for an Abbe number of 4.4, which doesn't count, since the crystal absorbs at or near those wavelengths.", "The mean indices, the absorption, its onsets and the efficiency are from n and k averaged over the three principal polarisations, whose permittivities are the eigenvalues of the complex tensor. The electronic permittivity is the mean of those eigenvalues in the static limit, and so needn't be the mean index squared. At 589 nm the three polarisations have indices of 2.70, 3.29 and 4.26, and coefficients 4πk/λ of 1.3, 0.30 and 11 per μm. The onsets that are given for single polarisations are for linear ones, which needn't be these. Where the polarisations differ much, a real film or powder can be far from their mean, depending on its grains' size and orientation.", "Sunlight (AM1.5G) offers 24.6 mA/cm² above the band gap of 1.63 eV, of which a film 500 nm thick on a mirror, with no reflection at its front, absorbs 14.8 by direct transitions. With only the radiative loss of a perfect absorber with that gap, a film's efficiency would be 17.9%."]}, "run_times": {"this_property": ["HSE06 single point with band energies (8 atoms, 80 k-points, bands at 3 k-points): 22 s on 16 vCPUs (Intel Xeon).", "r²SCAN+rVV10 single point with independent-particle optics (8 atoms, 90 k-points, 81 bands, k·p interpolation between the k-points): 46 s on 4 vCPUs (Intel Xeon).", "r²SCAN+rVV10 single point with independent-particle optics (8 atoms, 90 k-points, 1 k-point for the optics, 13 empty bands): 31 s on 4 vCPUs (Intel Xeon).", "Together these used 11 vCPU-minutes."]}}